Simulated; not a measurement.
{"formula": "LiY(BH4)4", "space_group": "P-42m", "property": "band gap", "method": {"name": "HSE06, without phonons or spin–orbit coupling, but for the values that name the coupling", "program": "dft"}, "notes": ["HSE06's band edges were sought on its k-mesh, at points where the ground state's bands lie at or near their edges, and where its own levels pointed to a narrower gap. So a place that symmetry doesn't fix is usually taken from those bands, and is only rough.", "Coordinates of k are in the reciprocal axes of the conventional cell."], "values": {"band_gap_eV": 6.95, "gap_type": "indirect", "valence_top_at": "M", "conduction_bottom_at": "near k = (0.2, 0.07, 0)", "least_direct_gap_eV": 7.25, "least_direct_gap_at": "near k = (0.27, 0.2, 0)", "band_gap_with_spin_orbit_eV": 6.93}, "structure": {"cell": {"a": 6.127, "c": 5.538}, "sites": [["Li", "1a", 0, 0, 0], ["Y", "1d", 0.5, 0.5, 0], ["B", "4n", 0.2517, 0.2517, 0.2197], ["H", "4n", 0.131, 0.131, 0.3258], ["H", "4n", 0.2344, 0.2344, 0.9974], ["H", "8o", 0.2131, 0.4442, 0.2664]], "relaxed_in": "r²SCAN+rVV10", "starting_structure": "a calculated one from the Materials Project"}, "ground_state": {"method": "r²SCAN+rVV10", "program": "dft", "energy_above_hull_meV_per_atom": 15, "band_gap_eV": 6.03, "magnetic_order": "none"}, "notes_on_the_results": {"notes": ["The gap with spin–orbit coupling is HSE06's, less the 0.02 eV that the coupling takes from the gap in r²SCAN on this structure."], "on_the_method": {"known_error": "In our tests on 19 crystals other than halides to which it gave over 6 eV, HSE06 missed the measured gap, mostly an edge of absorption, by 0.65 eV on average, and was usually too narrow."}}, "run_times": {"this_property": ["HSE06 single point with band energies (22 atoms, 36 k-points, bands at 8 k-points): 14 s on 16 vCPUs (AMD EPYC).", "r²SCAN single point, 2 runs (22 atoms): 9 s (48 k-points) and 15 s (180 k-points) on 4 vCPUs (AMD EPYC).", "r²SCAN single point with band energies (22 atoms, 48 k-points, bands at 55 k-points): 6 s on 16 vCPUs (AMD EPYC).", "r²SCAN single point with band energies, 2 runs (22 atoms, 48 k-points): 10 s (bands at 23 k-points) and 12 s (bands at 30 k-points) on 4 vCPUs (AMD EPYC).", "r²SCAN+SOC single point with band energies (22 atoms, 48 k-points, with a search for the band edges over many further k-points): 15 s on 16 vCPUs (AMD EPYC).", "Together these used 12 vCPU-minutes.", "Of these, the runs added for a study of the band edges with spin–orbit coupling (methods run: r²SCAN, r²SCAN+SOC) used 8.7 vCPU-minutes.", "A calculation may also rest on runs that weren't added for it."]}}